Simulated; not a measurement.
{"formula": "Sc2Zn2In", "space_group": "P4/mbm", "property": "electric field gradients and quadrupole couplings", "method": {"name": "r²SCAN", "program": "dft", "known_error": "In our tests on 74 crystals, 83 quadrupole couplings of various elements lay typically 10% from the measured ones, and within 25% four times in five, though small ones can be far off."}, "notes": ["The gradients are for atoms at rest. Vzz is the tensor's principal value of largest size. A coupling is the size of eQVzz/h, for the isotope's tabulated quadrupole moment Q (Stone, IAEA, INDC(NDS)-0833, 2021).", "Spin–orbit coupling is left out, which can move the gradients at and beside In. In our tests it moved some heavy elements' by next to nothing, and Bi's in Bi₂Se₃ by over half."], "caution": "Some of these results are doubtful; see the notes after them.", "values": {"sites": {"Sc": {"Vzz_1e21_V_per_m2": -3.25, "asymmetry": 0.36, "isotope": "45Sc", "quadrupole_coupling_size_MHz": 17.3, "highest_NQR_line_MHz": 3.66}, "Zn": {"Vzz_1e21_V_per_m2": 3.33, "asymmetry": 0.16, "isotope": "67Zn", "quadrupole_coupling_size_MHz": 9.82, "highest_NQR_line_MHz": 2.93}, "In": {"Vzz_1e21_V_per_m2": 6.38, "asymmetry": 0.0, "Vzz_axis": "along c", "isotope": "115In", "quadrupole_coupling_size_MHz": 119, "highest_NQR_line_MHz": 19.8}}}, "structure": {"cell": {"a": 7.118, "c": 3.806}, "sites": [["Sc", "4g", 0.1686, 0.6686, 0], ["Zn", "4h", 0.3753, 0.8753, 0.5], ["In", "2b", 0, 0, 0.5]], "relaxed_in": "r²SCAN", "starting_structure": "a calculated one from the Open Quantum Materials Database"}, "ground_state": {"method": "r²SCAN", "program": "dft", "energy_above_hull_meV_per_atom": 9, "magnetic_order": "none"}, "notes_on_the_results": {"notes": ["By Löwdin's projections, In's p orbital along the axis of Vzz holds 0.90 electrons, and the two across it 1.09 each on average. These counts move charge from anions to cations, so they compare only between sites with like neighbours, and to about 0.03 electron. In our tests an imbalance of under 0.2 electron followed the gradient poorly.", "At Sc and Zn, a coarser mesh of k-points may change the gradient by up to a quarter, or by 0.04 × 10²¹ V/m² where it is small."]}, "run_times": {"this_property": ["r²SCAN single point with electric field gradients (10 atoms, 1,920 k-points): 18 s on 16 vCPUs (AMD EPYC).", "r²SCAN single point with electric field gradients (10 atoms, 980 k-points): 27 s on 4 vCPUs (AMD EPYC).", "r²SCAN single point (10 atoms, 448 k-points): 34 s on 4 vCPUs (Intel Xeon).", "Together these used 8.9 vCPU-minutes."]}}